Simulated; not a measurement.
{"formula": "C6H5ClN2O", "space_group": "P2_1/c", "property": "refractive index and optical absorption", "method": {"name": "r²SCAN+rVV10 by independent particles, moved to HSE06's gap, without excitons, local fields, phonons or spin–orbit coupling", "program": "dft", "known_error": "In our tests on three crystals of molecules or rare-gas atoms the refractive index was 6 to 9% too high, partly because their relaxed cells are denser than the measured ones."}, "notes": ["Local fields, which are strong in a molecule or a molecular ion, would lower the index most along its bonds, and can halve the birefringence, though they hardly changed a carbonate's.", "The onsets rest on HSE06's gap, which is too narrow in such crystals, and leave out excitons, which lower a real edge and so take back much of that error, or reverse it. In our two tests, that gap lay 0.3 and 0.4 eV above the measured edge of absorption.", "The remaining notes are on the crystal's structure and ground state.", "In a crystal of molecules, the gap in r²SCAN+rVV10 was typically 35 to 45% narrower than by G₀W₀ in our tests."], "values": {"refractive_index_at_long_wavelengths": 1.77, "electronic_permittivity": 3.12, "refractive_index_at_589_nm": 1.81, "refractive_index_at_589_nm_by_polarisation": {"nearly perpendicular to the ab plane": 1.6, "along b": 1.88, "at 10° from a": 1.92}, "birefringence_at_long_wavelengths": 0.285, "birefringence_at_589_nm": 0.314, "abbe_number": 27, "onset_of_direct_absorption_at_1_per_μm_eV": 5.0, "onset_above_band_gap_eV": 0.15, "onset_of_direct_absorption_at_10_per_μm_eV": 5.08, "direct_absorption_at_589_nm_per_μm": 0, "efficiency_of_an_ideal_solar_cell_0.5_μm_thick_by_direct_absorption_percent": 0.0}, "structure": {"cell": {"a": 6.954, "b": 13.51, "c": 9.59, "beta": 135.68}, "sites": [["C", "4e", 0.0165, 0.1239, 0.1947], ["C", "4e", 0.0403, 0.5237, 0.3221], ["C", "4e", 0.149, 0.5431, 0.7232], ["C", "4e", 0.2572, 0.1546, 0.2535], ["C", "4e", 0.3218, 0.2371, 0.7778], ["C", "4e", 0.4336, 0.0803, 0.2976], ["H", "4e", 0.1129, 0.6223, 0.7117], ["H", "4e", 0.1262, 0.6786, 0.3392], ["H", "4e", 0.2255, 0.497, 0.3683], ["H", "4e", 0.3473, 0.2445, 0.5773], ["H", "4e", 0.4164, 0.128, 0.6858], ["O", "4e", 0.3344, 0.1875, 0.893], ["N", "4e", 0.3569, 0.2003, 0.6685], ["N", "4e", 0.3838, 0.5152, 0.7838], ["Cl", "4e", 0.2509, 0.611, 0.1122]], "relaxed_in": "r²SCAN+rVV10", "starting_structure": "a measured one from the Crystallography Open Database"}, "ground_state": {"method": "r²SCAN+rVV10", "program": "dft", "energy_above_hull_meV_per_atom": 268, "magnetic_order": "none"}, "notes_on_the_results": {"notes": ["Every transition is moved up by 1.02 eV, which makes the least direct gap 4.93 eV, as in HSE06. The band gap in HSE06 is 4.86 eV, and without phonons nothing is absorbed between the two.", "The transition across r²SCAN+rVV10's least direct gap, at Γ, is forbidden or nearly so: its Kane energy 2|p|²/m is under 0.01 eV. The first transition at that point whose mean Kane energy is 1 eV or more lies 0.46 eV higher.", "Some polarisation reaches 1 per μm at 4.99 eV, and at 5.14 eV all of them do, a spread of 0.15 eV. The first polarisation lies along b and the last nearly perpendicular to the ab plane, 90° apart.", "Up to 12 eV, the mean ε₂, smoothed by 0.1 eV, has peaks of 4.5 at 5.7 eV, 3.7 at 6.8 eV and 3.2 at 7.2 eV.", "The remaining notes are on the crystal's structure and ground state.", "Its volume ends 7% smaller than in the measured structure from which it began. The calculation leaves out thermal and zero-point expansion."]}, "run_times": {"this_property": ["HSE06 single point with band energies (60 atoms, 8 k-points, bands at 5 k-points): 2.7 min on 16 vCPUs (AMD EPYC 7R43).", "r²SCAN+rVV10 single point with independent-particle optics (60 atoms, 24 k-points, 253 bands, k·p interpolation between the k-points): 1.9 min on 16 vCPUs (Intel Xeon).", "r²SCAN+rVV10 single point with independent-particle optics (60 atoms, 24 k-points, 1 k-point for the optics, 92 empty bands): 34 s on 16 vCPUs (Intel Xeon).", "Together these used 82 vCPU-minutes."]}}